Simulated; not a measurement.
{"series": "Loss of OiPr from M(NMe2)2(OiPr) as a radical, in the gas", "what_changes": "the central atom, M", "about": "These values are gathered from the members' own records, and the series may have further members that aren't given here. A pair of members is compared in the methods that have both. The methods disagree on it if two put it in opposite orders, each by more than any stated margin, and it's otherwise too close to tell if one is within that margin. Signs are counted likewise. A percentage is null where the mean size is within the margin. Agreement between methods doesn't show that they're right.", "quantities": [{"quantity": "the reaction's enthalpy at 298 K, in kJ/mol", "methods_and_checks": ["Single points, in Gaussian bases, on PBE0-D3(BJ) structures, with shared vibrational and spin–orbit terms. CCSD(T) is in a triple-zeta basis, with MP2's correction to quadruple zeta. A member may never have been made. The check that follows covers only the members that are marked as within it. On 36 measured main-group bond enthalpies (nearly all to H, halogens or alkyls, and none of them to Ga or In), ωB97M-V is off by a mean of 10 kJ/mol (3.1%), and passes the marks that were set beforehand."], "members": [{"member": "B(NMe2)2(OiPr)", "ωB97M-V": 542.2, "PBE0-D3(BJ)": 510.5, "r²SCAN-D4": 499.5, "ωB97M(2)": 540.1, "CCSD(T)": 540.2}, {"member": "Al(NMe2)2(OiPr)", "ωB97M-V": 495.8, "PBE0-D3(BJ)": 459.4, "r²SCAN-D4": 455.6, "ωB97M(2)": 487.6, "CCSD(T)": 492.6}, {"member": "Ga(NMe2)2(OiPr)", "ωB97M-V": 380.8, "PBE0-D3(BJ)": 362.0, "r²SCAN-D4": 351.9, "ωB97M(2)": 389.3, "CCSD(T)": 395.4}, {"member": "In(NMe2)2(OiPr)", "note": "The DFT code warned of In(NMe2)2 in CCSD(T) (large singles), so that method's value is less sure.", "ωB97M-V": 309.0, "PBE0-D3(BJ)": 280.3, "r²SCAN-D4": 262.8, "ωB97M(2)": 315.0, "CCSD(T)": 314.2}], "agreement": {"margin": 4.0, "all methods": {"on_each_member's_sign": {"agree": 4, "disagree": 0}, "on_each_pair's_order": {"agree": 6, "disagree": 0}}, "PBE0-D3(BJ) against ωB97M-V": {"on_each_member's_sign": {"agree": 4, "disagree": 0}, "on_each_pair's_order": {"agree": 6, "disagree": 0}, "mean_difference": -28.9, "mean_absolute_difference_as_percent_of_the_mean_size": 6.7, "mean_absolute_difference_in_changes_between_members_as_percent_of_their_mean_size": 6.8}, "r²SCAN-D4 against ωB97M-V": {"on_each_member's_sign": {"agree": 4, "disagree": 0}, "on_each_pair's_order": {"agree": 6, "disagree": 0}, "mean_difference": -39.5, "mean_absolute_difference_as_percent_of_the_mean_size": 9.1, "mean_absolute_difference_in_changes_between_members_as_percent_of_their_mean_size": 6.7}, "ωB97M(2) against ωB97M-V": {"on_each_member's_sign": {"agree": 4, "disagree": 0}, "on_each_pair's_order": {"agree": 6, "disagree": 0}, "mean_difference": 1.05, "mean_absolute_difference_as_percent_of_the_mean_size": 1.4, "mean_absolute_difference_in_changes_between_members_as_percent_of_their_mean_size": 7.1}, "CCSD(T) against ωB97M-V": {"on_each_member's_sign": {"agree": 4, "disagree": 0}, "on_each_pair's_order": {"agree": 6, "disagree": 0}, "mean_difference": 3.65, "mean_absolute_difference_as_percent_of_the_mean_size": 1.4, "mean_absolute_difference_in_changes_between_members_as_percent_of_their_mean_size": 7.4}}}, {"quantity": "the length of the bond that breaks, in Å", "methods_and_checks": ["Relaxed in PBE0-D3(BJ), in the DFT code. On 33 measured gas-phase bond lengths, PBE0-D3(BJ) is off by a mean of 0.009 Å (0.5%), and passes the marks that were set beforehand."], "members": [{"member": "B(NMe2)2(OiPr)", "PBE0-D3(BJ)": 1.386}, {"member": "Al(NMe2)2(OiPr)", "PBE0-D3(BJ)": 1.69}, {"member": "Ga(NMe2)2(OiPr)", "PBE0-D3(BJ)": 1.783}, {"member": "In(NMe2)2(OiPr)", "PBE0-D3(BJ)": 1.994}]}]}